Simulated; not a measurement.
{"formula": "TaNbPt2Ga2", "space_group": "Pm", "property": "relaxed structure and formation energy", "method": {"name": "r²SCAN", "program": "dft", "known_error": "On alloys and other crystals with few anions or none in our tests, it missed measured formation enthalpies by 0.05 eV per atom and volumes by 1.5% on average. Its competing phases and elements may have used any of our builds. Put on one zero, their energies agreed within 0.13 meV per atom in nine of ten, but about one magnetic run in fifty ended in another state."}, "notes": ["A learned potential took the relaxation's first steps, and DFT finished it. No distortion of lower symmetry was looked for, except any that an order of spins or orbitals brings, so the crystal may be unstable against one.", "The values with spin–orbit coupling rest on a further run, with no atom moved. All the others leave it out.", "The hull is built from a list of measured and predicted phases of these elements, in the same method. Most of those were relaxed by a learned potential and then loosely by DFT, which in a few left the potential's cell as it was.", "In our tests the cohesive energies of 22 transition metals missed by 0.4 eV per atom on average, and a compound carries its elements' errors in proportion.", "A label such as Ta1 counts that element's sites, in the structure's order.", "Our list of phases has no other structure of this formula, so none was compared.", "In an intermetallic compound, boride, carbide or silicide of a transition metal, the gap in r²SCAN can be too wide as well as too narrow.", "With spin–orbit coupling a gap in r²SCAN is usually too narrow, so it needn't be nearer the real one than the gap without."], "caution": "Some of these results are doubtful; see the notes after them.", "structure": {"cell": {"a": 8.517, "b": 4.259, "c": 12.776, "beta": 109.47}, "sites": [["Ta", "1a", 0, 0, 0], ["Ta", "1a", 0.2501, 0, 0.5001], ["Ta", "1a", 0.5, 0, 1], ["Ta", "1b", 0.125, 0.5, 0.75], ["Nb", "1a", 0.7499, 0, 0.5], ["Nb", "1b", 0.3751, 0.5, 0.25], ["Nb", "1b", 0.625, 0.5, 0.75], ["Nb", "1b", 0.875, 0.5, 0.25], ["Pt", "1a", 0.1876, 0, 0.875], ["Pt", "1a", 0.4369, 0, 0.3754], ["Pt", "1a", 0.6878, 0, 0.8757], ["Pt", "1a", 0.9385, 0, 0.3754], ["Pt", "1b", 0.0622, 0.5, 0.1241], ["Pt", "1b", 0.3116, 0.5, 0.6248], ["Pt", "1b", 0.562, 0.5, 0.1241], ["Pt", "1b", 0.8136, 0.5, 0.6255], ["Ga", "1a", 0.1248, 0, 0.2497], ["Ga", "1a", 0.375, 0, 0.75], ["Ga", "1a", 0.625, 0, 0.2499], ["Ga", "1a", 0.8752, 0, 0.7503], ["Ga", "1b", 0.2499, 0.5, 0.9997], ["Ga", "1b", 0.5, 0.5, 0.5002], ["Ga", "1b", 0.75, 0.5, 0.9999], ["Ga", "1b", 1.0001, 0.5, 0.5001]], "relaxed_in": "r²SCAN", "before_relaxation": {"source": "a calculated one from the Open Quantum Materials Database", "space_group": "Pm", "cell": {"a": 8.57, "b": 4.285, "c": 12.855, "beta": 109.47}, "sites": [["Ta", "1a", 0, 0, 0], ["Ta", "1a", 0.2501, 0, 0.4999], ["Ta", "1a", 0.5001, 0, 1], ["Ta", "1b", 0.1249, 0.5, 0.7499], ["Nb", "1a", 0.7499, 0, 0.4998], ["Nb", "1b", 0.3752, 0.5, 0.25], ["Nb", "1b", 0.6251, 0.5, 0.7498], ["Nb", "1b", 0.875, 0.5, 0.25], ["Pt", "1a", 0.1875, 0, 0.8749], ["Pt", "1a", 0.4369, 0, 0.3753], ["Pt", "1a", 0.6879, 0, 0.8756], ["Pt", "1a", 0.9385, 0, 0.3753], ["Pt", "1b", 0.0622, 0.5, 0.1242], ["Pt", "1b", 0.3116, 0.5, 0.6246], ["Pt", "1b", 0.5621, 0.5, 0.1241], ["Pt", "1b", 0.8135, 0.5, 0.6253], ["Ga", "1a", 0.125, 0, 0.2498], ["Ga", "1a", 0.3752, 0, 0.7499], ["Ga", "1a", 0.6251, 0, 0.25], ["Ga", "1a", 0.8749, 0, 0.7499], ["Ga", "1b", 0.25, 0.5, 0.9999], ["Ga", "1b", 0.5002, 0.5, 0.5], ["Ga", "1b", 0.7501, 0.5, 0.9999], ["Ga", "1b", 0.9998, 0.5, 0.4998]]}}, "values": {"formation_energy_eV_per_atom": -0.708, "energy_above_hull_meV_per_atom": 0, "cohesive_energy_eV_per_atom": 5.95, "band_gap_eV": 0.89, "gap_is_direct": true, "least_direct_gap_eV": 0.89, "density_g_per_cm3": 12.21, "volume_Å3_per_atom": 18.21, "magnetic_order": "none", "formation_energy_with_spin_orbit_eV_per_atom": -0.717, "band_gap_with_spin_orbit_eV": 0.79, "least_direct_gap_with_spin_orbit_eV": 0.79, "dimensions_of_bonding": 3, "is_polar": true, "nearest_neighbours_Å": {"Pt–Ga": 2.6, "Ta–Pt": 2.6, "Nb–Pt": 2.61}, "neighbours": {"Ta1, Ta2, Ta3 and Ta4": "4 Pt at 2.60 to 2.61 Å and 6 Ga at 3.01 to 3.02 Å", "Nb1, Nb2, Nb3 and Nb4": "4 Pt at 2.61 to 2.62 Å and 6 Ga at 3.01 to 3.02 Å", "Pt1": "4 Ga at 2.61 Å and 4 Ta at 2.61 Å", "Pt2, Pt4 and Pt8": "1 Ta at 2.60 Å, 4 Ga at 2.61 to 2.62 Å and 3 Nb at 2.61 Å", "Pt3, Pt5 and Pt7": "2 Ta at 2.60 Å, 4 Ga at 2.60 to 2.61 Å and 2 Nb at 2.61 to 2.62 Å", "Pt6": "4 Ga (1 at 2.60 and 3 at 2.61 Å), 3 Ta (1 at 2.60 and 2 at 2.61 Å) and 1 Nb at 2.61 Å", "Ga1 and Ga6": "4 Pt at 2.61 to 2.62 Å, 2 Ta at 3.01 to 3.02 Å and 4 Nb at 3.01 Å", "Ga2 and Ga7": "4 Pt at 2.60 to 2.61 Å, 4 Ta at 3.01 Å and 2 Nb at 3.01 Å", "Ga3": "4 Pt (2 at 2.61 and 2 at 2.62 Å), 1 Ta at 3.01 Å and 5 Nb at 3.01 Å", "Ga4 and Ga8": "4 Pt at 2.60 to 2.61 Å, 3 Ta at 3.01 Å and 3 Nb at 3.01 to 3.02 Å", "Ga5": "4 Pt (2 at 2.60 and 2 at 2.61 Å), 5 Ta at 3.01 Å and 1 Nb at 3.02 Å"}, "lowest_mixture_of_other_formulas": [{"formula": "NbPtGa", "space_group": "F-43m", "share_of_atoms": 0.5, "formation_energy_eV_per_atom": -0.723, "structure_is_from": "Alexandria"}, {"formula": "TaPtGa", "space_group": "F-43m", "share_of_atoms": 0.5, "formation_energy_eV_per_atom": -0.692, "structure_is_from": "OQMD"}], "energy_above_that_mixture_meV_per_atom": -1}, "notes_on_the_results": {"notes": ["The formation energy is relative to bcc Ta, bcc Nb, fcc Pt and α-Ga.", "No moments survive from a start with parallel spins.", "The band gap is direct, at the zone-boundary point k = (0, 0.5, 0.5). The valence bands are as high at the zone-boundary point k = (0, 0.5, 0), to within 0.01 eV. Here k is in the reciprocal axes of the conventional cell.", "Its band edges weren't searched for again with spin–orbit coupling, so its gap with that may be too wide."]}, "run_times": {"relaxation_and_ground_state": ["The learned potential PET-MAD, first guess at the structure, which DFT may not use (24 atoms): 15 s on 4 vCPUs (AMD EPYC).", "r²SCAN single point, 3 runs (24 atoms): from 15 s (100 k-points) to 32 s (24 k-points, spin-polarised) on 16 vCPUs, summing to 70 s.", "r²SCAN single point (24 atoms, 24 k-points): 48 s on 4 vCPUs (Intel Xeon).", "r²SCAN relaxation (24 atoms, 48 k-points, 4 steps): 38 s on 16 vCPUs (Intel Xeon).", "r²SCAN single point with band energies, 2 runs (24 atoms, 60 k-points): 51 s (bands at 43 k-points) and 1.7 min (bands at 117 k-points) on 16 vCPUs (Intel Xeon).", "r²SCAN+SOC single point with band energies (24 atoms, 24 k-points, bands at 11 k-points): 67 s on 16 vCPUs (Intel Xeon).", "Together these used 91 vCPU-minutes."]}}